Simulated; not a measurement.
{"formula": "Mg2VWO6", "space_group": "P1", "property": "refractive index and optical absorption", "method": {"name": "r²SCAN+U by independent particles, moved to HSE06's gap, without excitons, local fields, phonons or spin–orbit coupling", "program": "dft", "known_error": "We have no test on magnets, and in our tests on 54 other crystals with direct gaps over 1.2 eV, it missed the refractive index measured below the gap by 3% on average."}, "notes": ["Those differ slightly, which adds to the error of any difference between the runs, and can by itself fail a check.", "In a magnet one shift for all transitions is crude, and those within an ion's own shell, which colour many such crystals, are missing. If p, d or f levels of W form a band edge, spin–orbit coupling mixes them, which can brighten a weak or forbidden transition, though not one that parity forbids, and can shrink the spread between polarisations.", "Spin–orbit coupling, which is left out, may change the gap and this spectrum.", "The onsets share the error of HSE06's gap. In our tests on 44 magnetic insulators of 3d metals, HSE06 missed the measured gap, mostly an edge of absorption, by 0.7 eV on average, and was usually too wide.", "Coordinates of k are in the reciprocal axes of the conventional cell.", "The remaining notes are on the crystal's structure and ground state.", "The gap in r²SCAN+U may be too narrow, but a U on Mo or W can also open a gap in a crystal that is really a metal.", "The magnetic orders were compared without spin–orbit coupling, which is strong on W, and can change which is lowest.", "r²SCAN+U can choose the wrong magnetic order, or give one to a crystal that really has none."], "caution": "Some of these results are doubtful; see the notes after them.", "structure": {"cell": {"a": 5.094, "b": 5.126, "c": 5.463, "alpha": 62.51, "beta": 62.38, "gamma": 60.82}, "sites": [["Mg", "1a", 0, 0, 0], ["Mg", "1a", 0.4942, 0.5106, 0.5013], ["V", "1a", 0.7064, 0.7073, 0.8776], ["W", "1a", 0.205, 0.2076, 0.3819], ["O", "1a", 0.0894, 0.8222, 0.6691], ["O", "1a", 0.3187, 0.5929, 0.1675], ["O", "1a", 0.4147, 0.1024, 0.6558], ["O", "1a", 0.5873, 0.9261, 0.171], ["O", "1a", 0.816, 0.4286, 0.6691], ["O", "1a", 0.9432, 0.3134, 0.1715]], "relaxed_in": "r²SCAN+U (U = 1 eV on V and 3 eV on W)", "starting_structure": "a calculated one from the Materials Project"}, "values": {"refractive_index_at_long_wavelengths": 2.35, "electronic_permittivity": 5.53, "refractive_index_at_589_nm": 2.4, "refractive_index_at_589_nm_by_polarisation": {"at 32° from b": 2.24, "at 56° from a": 2.22, "at 35° from a": 2.73}, "birefringence_at_long_wavelengths": 0.205, "birefringence_at_589_nm": 0.505, "abbe_number": null, "onset_of_direct_absorption_at_1_per_μm_eV": 1.29, "onset_above_band_gap_eV": 0.14, "onset_of_direct_absorption_at_10_per_μm_eV": 2.1, "direct_absorption_at_589_nm_per_μm": 10, "efficiency_of_an_ideal_solar_cell_0.5_μm_thick_by_direct_absorption_percent": 27.8}, "ground_state": {"method": "r²SCAN+U", "program": "dft", "energy_above_hull_meV_per_atom": 63, "magnetic_order": "ferromagnetic"}, "notes_on_the_results": {"notes": ["Every transition is moved up by 0.18 eV, which makes the least direct gap 1.27 eV, as in HSE06. The band gap in HSE06 is 1.15 eV, and without phonons nothing is absorbed between the two.", "The transition across r²SCAN+U's least direct gap, at a point near k = (−0.15, 0.31, 0.34), is weak: its Kane energy 2|p|²/m is 0.06 eV, as a mean over polarisations. No transition at that point up to 3.0 eV higher has a mean Kane energy of 1 eV.", "Some polarisation reaches 1 per μm at 1.27 eV, and at 1.74 eV all of them do, a spread of 0.46 eV. The first polarisation lies at 43° from c and the last at 45° from a, 89° apart.", "Up to 8 eV, the mean ε₂, smoothed by 0.1 eV, has peaks of 2.8 at 2.5 eV, 0.63 at 3.7 eV, 4.6 at 5.6 eV and 4.3 at 7.0 eV.", "Light of 589 nm lies above the direct gap, so the index there is the real part of a complex one, which we haven't tested and which can change fast with the wavelength. The mean index doesn't rise from 656 nm to 486, where it is 2.43 and 2.13, so it has no Abbe number.", "Sunlight (AM1.5G) offers 42.4 mA/cm² above the band gap of 1.15 eV, of which a film 500 nm thick on a mirror, with no reflection at its front, absorbs 35.4 by direct transitions. With only the radiative loss of a perfect absorber with that gap, a film's efficiency would be 27.8%.", "HSE06 can hold up moments and open a false gap in a compound of a 4d or 5d metal that is really a metal, as many ruthenates and molybdates are.", "The remaining notes are on the crystal's structure and ground state.", "The lowest calculated mixture of competing phases rests on the fitted energy of W, with which that metal's compounds are usually off by 0.1 eV for each of its atoms, and seldom by over 0.3. Alloys and other metal-rich compounds of W are left out in r²SCAN+U, and one of them might lower the mixture."]}, "run_times": {"this_property": ["HSE06 single point with band energies (10 atoms, 4×4×4 k-mesh, bands at 2 k-points, spin-polarised): 40 s on 16 vCPUs (AMD EPYC).", "PBEsol+U single point, 2 runs (10 atoms, 3×3×3 k-mesh, spin-polarised): 4 to 6 s each on 4 vCPUs.", "PBEsol+U search for the lowest filling of the orbitals (10 atoms, 3×3×3 k-mesh, spin-polarised, light settings): 79 s on 4 vCPUs (Intel Xeon Platinum 8488C).", "HSE06 single point with band energies (10 atoms, 4×4×4 k-mesh, bands at 2 k-points, spin-polarised): 2.0 min on 16 vCPUs (Intel Xeon).", "r²SCAN+U single point with independent-particle optics, 2 runs (10 atoms, 384 k-points, spin-polarised): 78 s (1 k-point for the optics, 23 empty bands) and 7.1 min (36 empty bands, k·p interpolation between the k-points) on 16 vCPUs (AMD EPYC).", "Together these used 3.0 vCPU-hours."]}}